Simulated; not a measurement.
{"formula": "CaCTeO5", "space_group": "Pbca", "property": "vacancy", "of": {"defect": "C vacancy", "charge": 0}, "method": {"name": "r²SCAN supercell, relaxed in a fixed cell", "program": "dft", "known_error": "In 25 pure metals the vacancy's energy was 0.3 eV from the measured one on average and up to 1.1 eV off, and five vacancies other than O's in compounds with a gap were 0.2 to 1.1 eV too low; no alloy or metallic compound was checked, and of magnetic compounds only two oxides, whose O vacancies were 0.3 and 0.9 eV too high."}, "notes": ["It is in a supercell of 128 atoms that repeats every 12.7 Å.", "In the compound the chemical potential of C is at most its element's, and wherever it is lower, the vacancy costs less by as much.", "Only the neutral defect was calculated, though in a crystal with a gap a charged one may cost less.", "The values leave out spin–orbit coupling.", "The remaining notes are on the crystal's structure and ground state.", "The gap in r²SCAN is typically 20 to 30% too narrow, by our tests."], "structure": {"cell": {"a": 6.94, "b": 11.176, "c": 10.588}, "sites": [["Ca", "8c", 0.0189, 0.1721, 0.01], ["C", "8c", 0.2353, 0.2385, 0.2439], ["Te", "8c", 0.0922, 0.5154, 0.8665], ["O", "8c", 0.0213, 0.6086, 0.0263], ["O", "8c", 0.1426, 0.1391, 0.2252], ["O", "8c", 0.1572, 0.5031, 0.4194], ["O", "8c", 0.2199, 0.7301, 0.8574], ["O", "8c", 0.2272, 0.6961, 0.6492]], "relaxed_in": "r²SCAN", "starting_structure": "a measured one from the Crystallography Open Database"}, "values": {"formation_energy_with_its_atom_put_in_its_element_eV": 6.52, "the_same_with_no_atom_moved_eV": 10.08, "element_as": "graphite (space group P6_3/mmc)", "change_of_net_moment_muB": 0.0}, "ground_state": {"method": "r²SCAN", "program": "dft", "energy_above_hull_meV_per_atom": 0, "magnetic_order": "none"}, "notes_on_the_results": {"notes": ["Relaxing moves the nearest atoms: 3 O by between 0.87 Å inwards and 0.11 Å outwards. That counts only the distance from the site, and the whole move is up to 1.32 Å. The distances that shorten by 0.4 Å or more, to under 3.6 Å, are 2 O–O from 2.22 to 1.43 Å, 1 Ca–O from 4.26 to 3.13 Å, 1 Ca–O from 4.21 to 3.57 Å, 1 O–Te from 4.43 to 3.16 Å, 1 O–Te from 4.20 to 3.58 Å, 1 O–O from 3.43 to 2.87 Å and 2 more, which may include new bonds.", "The crystal's gap in r²SCAN is 4.48 eV, and the vacancy leaves 2.0 electrons in it, about 1.0 eV above the valence band.", "A learned potential (PET-OMat) gave DFT its first guess. It also pushed the atoms around this vacancy to look for other minima, and the lowest that it reached in that way led DFT to the same energy as another starting structure. From the undistorted crystal, DFT reached the same energy. Six further starting structures for DFT had a new bond between two of the vacancy's anions, or one anion moved into the empty site. Those gave no clearly lower form. Also relaxed: the same site from a starting structure with an anion in the empty site, 0.22 eV higher (its largest move is O's 1.21 Å, its shortest new contact is O–O at 1.43 Å and its highest filled level lies about 1.5 eV above the valence band); the same site from a starting structure with bonded anions, 0.28 eV higher (its largest move is O's 1.01 Å, its shortest new contact is O–O at 1.42 Å and its highest filled level lies about 1.3 eV above the valence band)."]}, "run_times": {"this_property": ["The learned potential PET-OMat, relaxations of a supercell with a vacancy (127 atoms, 1 defect position): 4.3 min on 16 vCPUs (AMD EPYC).", "r²SCAN relaxation in a fixed cell, 10 runs (4 k-points): from 43 s (128 atoms, 6 steps) to 2.5 min (127 atoms, 15 steps) on 16 vCPUs (AMD EPYC), summing to 15 min.", "r²SCAN single point, 21 runs: from 21 s (64 atoms, 32 k-points) to 1.7 min (127 atoms, 16 k-points) on 16 vCPUs (AMD EPYC), summing to 19 min.", "r²SCAN single point (64 atoms, 8 k-points): 22 s on 4 vCPUs (AMD EPYC).", "r²SCAN single point (127 atoms, 4 k-points, spin-polarised): 5.2 min on 4 vCPUs (Intel Xeon).", "Together these used 11 vCPU-hours.", "Its runs, timed or not, include those on the perfect crystal, but not any shared ones behind its element's energy."]}}